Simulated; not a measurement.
{"formula": "Sr2MgAsP", "space_group": "Cmc2_1", "property": "orbital make-up of the electronic states", "method": {"name": "r²SCAN+rVV10, with Löwdin's projections of the states", "program": "our DFT code", "known_error": "In our tests on 61 crystals, our DFT code and VASP agreed within 0.05 eV on a centre and 1 point on a share nine times in ten, but another choice of orbitals often changes a share by 10 to 60% of itself, and typically moves a centre by 0.1 eV, or by 0.3 for an early metal's d and 0.7 for a metal's p."}, "notes": ["Our DFT code projects the states on free atoms' orbitals, made orthogonal by Löwdin's method, and our own script averages over energy, so counts and shares are approximate.", "A shell's centre is the mean energy of the middle 80% of its filled states, over all its element's atoms, and its marks are the means around their 10% and 90% points. Its count includes its share of the bonds, so a formally empty shell has one too.", "Energies are from the valence-band top, and states are counted down to −17 eV. A shell may have gaps between its marks, so its centre is a mean and needn't be a level. Weight in a distant band can pull a mark far out, and the centre too.", "The shares of the highest filled and the lowest empty state are means over any states that are degenerate with them. Those within 0.3 eV can differ, since a flatter band nearby can outweigh that state.", "The rest of the states lies in shells that aren't named, such as most elements' outer s, or in no orbital, as between the atoms. Most metals' empty p shells aren't projected on, so their neighbours' counts and shares take in part of that weight.", "The empty d shell of Sr is projected on for the shares, and not for the counts.", "The d shell of Sr is wide enough to take in part of the neighbours' states, so its weight in the filled states can be too high.", "The remaining notes are on the crystal's structure and ground state.", "The gap in r²SCAN+rVV10 is typically 20 to 30% too narrow, by our tests."], "structure": {"cell": {"a": 4.363, "b": 16.485, "c": 7.674}, "sites": [["Sr", "4a", 0, 0.0396, 0], ["Sr", "4a", 0, 0.2067, 0.3433], ["Mg", "4a", 0, 0.4039, 0.1506], ["As", "4a", 0, 0.4388, 0.7984], ["P", "4a", 0, 0.1701, 0.7307]], "relaxed_in": "r²SCAN+rVV10", "starting_structure": "a calculated one from the Open Quantum Materials Database"}, "values": {"filled_shells": {"As 4s": {"electrons_per_atom": 1.8, "centre_eV": -9.49, "lower_mark_eV": -9.8, "upper_mark_eV": -8.5}, "As 4p": {"electrons_per_atom": 5.0, "centre_eV": -1.34, "lower_mark_eV": -2.8, "upper_mark_eV": -0.5}, "P 3p": {"electrons_per_atom": 5.0, "centre_eV": -1.55, "lower_mark_eV": -2.9, "upper_mark_eV": -0.8}}, "shares_within_0.3_eV_of_the_valence_band_top_percent": {"As 4p": 67, "P 3p": 16, "Sr 4d": 14, "the rest": 3}, "shares_within_0.3_eV_of_the_conduction_band_bottom_percent": {"Sr 4d": 77, "P 3p": 2, "As 4p": 2, "As 4s": 1, "the rest": 17}, "shares_of_the_highest_filled_state_percent": {"As 4p": 75, "P 3p": 12, "Sr 4d": 11, "the rest": 2}, "shares_of_the_lowest_empty_state_percent": {"Sr 4d": 83, "P 3p": 1, "As 4p": 1, "the rest": 15}}, "ground_state": {"method": "r²SCAN+rVV10", "program": "our DFT code", "energy_above_hull_meV_per_atom": 0, "magnetic_order": "none"}, "run_times": {"this_property": ["Our DFT code, r²SCAN+rVV10 single point with density of states, 2 runs (10 atoms, 144 k-points, 1,352-point k-mesh for the density of states): 53 to 57 s each on 16 vCPUs (AMD EPYC).", "Of these, the runs added for the analysis of the shells (methods run: r²SCAN+rVV10) used 14 vCPU-minutes.", "Of these, the runs added for the analysis of the band edges (methods run: r²SCAN+rVV10) used 15 vCPU-minutes.", "A calculation may also rest on runs that weren't added for it."]}}